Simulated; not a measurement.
{"formula": "HfSnO4", "space_group": "Cmmm", "property": "point defect", "of": {"defect": "O vacancy", "site": ["O", "4i", 0, 0.3062, 0]}, "method": {"name": "HSE06 supercell at one k-point, with the atoms held where r²SCAN left them after a search in PBEsol, and corrected for its size", "program": "VASP 6.6.1, with our DFT code for the band gap and the permittivities, and pydefect 0.10.1 for the correction", "known_error": "Seven anion vacancies' levels were 0.5 eV from measured ones on average."}, "notes": ["Charges from +2 to −2 were calculated, in a supercell of 72 atoms whose images lie 9.6 Å apart. There, at one mean-value k-point, away from Γ, VASP relaxed twelve defect structures with PBEsol, and then, with r²SCAN, the best at each charge that the defect held. A relaxation stops, often at its first step in the second functional, once it is predicted to gain under 4 meV more in the first or 8 meV in the second, and that gain is counted. One that runs out of steps may have up to 50 meV left. The size correction (after Kumagai and Oba) uses a static permittivity of 14.2 to 17.7 by axis. Of two sites it is on the one that is lowest at a charge of +2, by 0.19 eV in PBEsol. Its other charges were started only there, and on another site its levels may differ.", "The remaining notes are on the crystal's structure and ground state.", "The gap in r²SCAN is typically 20 to 30% too narrow, by our tests."], "caution": "Some of these results are doubtful; see the notes after them.", "values": {"host_band_gap_eV": 4.12, "stable_charges": [2, 0, -1], "further_charges_may_be_stable": true, "transition_levels": [{"charges": "+2/0", "above_valence_band_eV": 2.59, "below_conduction_band_eV": 1.53}, {"charges": "0/-1", "above_valence_band_eV": 4.1, "below_conduction_band_eV": 0.01}]}, "structure": {"cell": {"a": 6.779, "b": 6.831, "c": 3.201}, "sites": [["Hf", "2a", 0, 0, 0], ["Sn", "2c", 0.5, 0, 0.5], ["O", "4h", 0.1957, 0, 0.5], ["O", "4i", 0, 0.3062, 0]], "relaxed_in": "r²SCAN", "starting_structure": "a calculated one, made by putting other elements into a structure from the Materials Project or the Crystallography Open Database and relaxing it with the learned potential PET-OMat"}, "ground_state": {"method": "r²SCAN", "program": "our DFT code", "energy_above_hull_meV_per_atom": 26, "magnetic_order": "none"}, "notes_on_the_results": {"notes": ["VASP then ran HSE06 on five of the defect's structures and on the perfect cell, with the atoms held. Those are the states that were stable in r²SCAN or might become so, and the hybrid hasn't tested any other charge. The valence-band top is the perfect cell's highest level, moved by r²SCAN's step from its k-point to the true top, and the gap of 4.1 eV is HSE06's by our DFT code. These values leave out spin–orbit coupling, which hardly changes the ground state's gap.", "As the Fermi level rises through the gap, the defect's charge goes from +2 to 0, then −1. (+2/0) lies 2.59 eV above the valence-band top and 1.53 eV below the conduction-band bottom. It takes more than one electron at once, but there the charge +1 lies 0.03 eV higher, so near that a negative U isn't shown. (0/−1) lies 4.10 eV above the valence-band top and 0.01 eV below the conduction-band bottom.", "Counting from the valence-band top, the study from r²SCAN's energies, in the same gap, has (+2/+1) at 2.48 eV; (+1/0) at 2.50 eV; (0/−1) at 4.05 eV.", "At a charge of +2, its 2 nearest Sn (at first 2.08 Å away) move about 0.25 Å outwards, and its nearest Hf (at first 2.09 Å away) moves about 0.25 Å outwards. At a charge of 0, its 2 nearest Sn (at first 2.08 Å away) move about 0.15 Å inwards, and its nearest Hf (at first 2.09 Å away) moves about 0.2 Å outwards. At a charge of −1, with one unpaired electron and 54% of the atoms' spin on two Sn, its 2 nearest Sn (at first 2.08 Å away) move about 0.2 Å inwards, and its nearest Hf (at first 2.09 Å away) moves about 0.15 Å outwards.", "The level (0/−1) lies so near the conduction-band bottom that the charge −1 may not be stable. HSE06 often makes so wide a gap too narrow, by a few tenths of an eV or, in the widest, by over 2 eV, so levels may lie further from one edge or both than is given, and one just inside the true gap may be missed."]}, "run_times": {"this_property": ["Our DFT code, r²SCAN single point (6 atoms, 128 k-points): 15 s on 4 vCPUs (AMD EPYC 7R43).", "Our DFT code, HSE06 single point (6 atoms, 64 k-points): 5 s on 16 vCPUs (AMD EPYC).", "Our DFT code, r²SCAN single point with band energies (6 atoms, 250 k-points, bands at 4 k-points): 7 s on 4 vCPUs (Intel Xeon Platinum 8488C).", "Our DFT code, r²SCAN DFPT Γ-point phonons, permittivity and Born charges with their ground state (6 atoms, 128 k-points, further k-points of its own for the field's response): 26 s on 4 vCPUs (Intel Xeon 6975P-C).", "pydefect, finite-size charge corrections, 18 runs: 2 to 3 s each on 4 vCPUs, summing to 41 s.", "Its runs, timed or not, include those on the perfect crystal, and the semilocal search for the defect's structures."]}}